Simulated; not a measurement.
{"formula": "BaSnO3", "space_group": "Pm-3m", "property": "lattice thermal conductivity", "of": {"temperature_K": 300}, "method": {"name": "the phonons' Boltzmann equation with three-phonon, four-phonon and isotope scattering, and wave-like tunnelling between branches, on forces from r²SCAN", "program": "The DFT code, phono3py 4.13 and FourPhonon 1.3, with our own scripts for the force constants", "known_error": "In our test of r²SCAN near 300 K on 44 crystals that are bonded in three dimensions, it lay typically 13% above single crystals' measured values and 50% above polycrystals', and one in ten was off by a factor of 2."}, "notes": ["The conductivity is a mean over directions, for the perfect lattice as it is at 0 K, whether or not that survives to this temperature.", "The force constants were fitted to the forces in 74 randomly displaced supercells, with Born charges found by perturbation theory with r²SCAN.", "The strongest bonds set the cubic forces' share, which says little of a loosely held atom.", "The carriers' medians are weighted by the heat that each mode carries, and that of the free path needn't be the product of the other two. These medians follow whichever modes still carry the heat, so more scattering can raise them.", "Branches are counted from the lowest at each wavevector.", "The phonons' mesh has 2,197 wavevectors, and a listed mode's share of the heat is that of all its equivalent wavevectors together. The modes nearest Γ also stand for the longer waves that the mesh misses, so their shares, and those of the lowest frequencies, depend on the mesh.", "Tunnelling between branches is in the conductivity, and is left out of the shares of the heat and of the medians.", "The grains' walls are taken to scatter every phonon.", "Wavevectors q are in the reciprocal axes of the conventional cell.", "The values leave out spin–orbit coupling.", "The remaining notes are on the crystal's structure and ground state.", "The gap of an oxide of Zn, Cd, In or tetravalent Sn in r²SCAN is often half the real one."], "structure": {"cell": {"a": 4.131}, "sites": [["Ba", "1a", 0, 0, 0], ["Sn", "1b", 0.5, 0.5, 0.5], ["O", "3c", 0, 0.5, 0.5]], "relaxed_in": "r²SCAN", "starting_structure": "a calculated one from the Open Quantum Materials Database"}, "values": {"conductivity_W_per_m_K": 8.3, "isotopically_pure_conductivity_W_per_m_K": 8.4, "conductivity_in_100_nm_grains_W_per_m_K": 6.1, "frequency_below_which_heat_is_carried_in_100_nm_grains_cm-1": {"50%": 140, "90%": 293}, "percent_of_heat_by_the_lowest_three_branches_in_100_nm_grains": 44, "lattice_thermal_diffusivity_mm2_per_s": 3.4, "isochoric_heat_capacity_MJ_per_m3_K": 2.43, "heat_carriers": {"median_free_path_nm": 16, "median_speed_km_per_s": 3.3, "median_lifetime_ps": 6.6, "percent_of_heat_capacity_that_carries_half_the_heat": 2.6}, "frequency_below_which_heat_is_carried_cm-1": {"50%": 90, "90%": 264}, "percent_of_heat_by_frequency_cm-1": {"0 to 50": 23, "50 to 100": 30, "100 to 150": 13, "150 to 200": 16, "200 to 250": 6, "250 to 300": 4, "300 to 350": 2, "over 350": 4}, "percent_of_heat_by_branch": {"1": 15, "2": 17, "3": 26, "4": 7, "5": 10, "6": 8, "7 to 15": 18}, "modes_that_carry_the_most_heat": [{"branch": 3, "at": "q = (1/13, 0, 0)", "equivalent_wavevectors": 6, "frequency_cm-1": 39, "speed_km_per_s": 6.1, "lifetime_ps": 50, "percent_of_heat": 6.8}, {"branch": 3, "at": "q = (1/13, 1/13, 0)", "equivalent_wavevectors": 12, "frequency_cm-1": 55, "speed_km_per_s": 5.9, "lifetime_ps": 25, "percent_of_heat": 5.6}, {"branch": 3, "at": "q = (2/13, 1/13, 0)", "equivalent_wavevectors": 24, "frequency_cm-1": 82, "speed_km_per_s": 5.0, "lifetime_ps": 14, "percent_of_heat": 3.4}, {"branch": 2, "at": "q = (1/13, 1/13, 0)", "equivalent_wavevectors": 12, "frequency_cm-1": 32, "speed_km_per_s": 3.6, "lifetime_ps": 38, "percent_of_heat": 3.0}, {"branch": 3, "at": "q = (1/13, 1/13, 1/13)", "equivalent_wavevectors": 8, "frequency_cm-1": 67, "speed_km_per_s": 5.8, "lifetime_ps": 22, "percent_of_heat": 2.7}, {"branch": 1, "at": "q = (1/13, 0, 0)", "equivalent_wavevectors": 6, "frequency_cm-1": 23, "speed_km_per_s": 3.6, "lifetime_ps": 55, "percent_of_heat": 2.6}, {"branch": 2, "at": "q = (1/13, 0, 0)", "equivalent_wavevectors": 6, "frequency_cm-1": 23, "speed_km_per_s": 3.6, "lifetime_ps": 55, "percent_of_heat": 2.6}, {"branch": 3, "at": "q = (2/13, 1/13, 1/13)", "equivalent_wavevectors": 24, "frequency_cm-1": 90, "speed_km_per_s": 4.8, "lifetime_ps": 11, "percent_of_heat": 2.4}], "heat_capacity_weighted_anharmonic_linewidth_percent_of_frequency": 2.3, "cubic_forces_at_classical_thermal_displacements_percent_of_harmonic": 15, "four_phonon_percent_of_heat_carrying_phonons_scattering": 12, "tunnelling_percent_of_conductivity": 4}, "measured": ["The measured thermal conductivity of the lattice is 13.2 W/(m K), at 300 K, by the 3ω method, on a single crystal (quoted by Chen et al., The Journal of Physical Chemistry C, 2018).", "Defects scatter too, so a real sample's value tends to lie below a perfect crystal's.", "Measured: thermal conductivity 9.7 W/(m K) (polycrystal, 95% dense, 295 K, from thermal diffusivity and heat capacity)."], "ground_state": {"method": "r²SCAN", "program": "dft", "energy_above_hull_meV_per_atom": 0, "magnetic_order": "none"}, "notes_on_the_results": {"notes": ["The conductivity would be 15% higher without four-phonon scattering, and 2% lower in the relaxation-time approximation.", "Our own correction for the longest sound waves, which phono3py's mesh samples poorly, gives 10% of the conductivity.", "Tunnelling isn't calculated again for the mean values without four-phonon scattering, with one isotope of each element and in grains, but is held at 0.30 W/(m K).", "By the fitted force constants, the lowest optical mode at Γ is 132 cm⁻¹, with 55% of its kinetic energy on Ba, 30% on Sn and 15% on O; and the lowest mode of the waves that double the cell, at R, is 71 cm⁻¹, with 100% of its kinetic energy on O.", "A separate calculation of its harmonic spectrum, by frozen waves, found no imaginary mode at its own wavevectors.", "The remaining notes are on the crystal's structure and ground state.", "The crystal's relaxation began in space group Imma with 10 atoms in the primitive cell, and ended within 0.03 Å of the higher symmetry of space group Pm-3m."]}, "run_times": {"this_property": ["Drawing of randomly displaced supercells: 1 s on 4 vCPUs (Intel Xeon).", "r²SCAN single point, 74 runs: from 8 s (20 atoms, 16 k-points) to 23 s (30 atoms, 18 k-points) on 4 vCPUs (AMD EPYC), summing to 18 min.", "r²SCAN single point, 4 runs (30 atoms): from 12 s (36 k-points) to 15 s (48 k-points) on 16 vCPUs (AMD EPYC), summing to 53 s.", "r²SCAN DFPT permittivity and Born charges with their ground state (5 atoms, 256 k-points, further k-points of its own for the field's response): 20 s on 4 vCPUs (AMD EPYC).", "phono3py and FourPhonon, phonon Boltzmann transport with three-phonon scattering and randomly sampled four-phonon processes, after a fit of force constants to given forces (5 atoms, 2,197 three-phonon q-points): 59 s on 16 vCPUs (Intel Xeon).", "Together these used 1.7 vCPU-hours."]}}